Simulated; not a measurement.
{"formula": "LaAl2", "space_group": "P6_3/mmc", "property": "optical response and colour of a metal", "method": {"name": "r²SCAN", "program": "dft", "known_error": "In our tests on 21 metals, its reflectance near 633 nm missed the measured one by 4 percentage points in the median, but by 19 to 28 in copper, TiN and AuAl₂, and in an earlier test by 38 in VN."}, "notes": ["The spectrum is that of independent particles, without local fields or spin–orbit coupling. The free electrons' damping isn't calculated, but taken as 0.1 eV. The transitions between bands are smeared by 0.1 eV, and their lifetimes, which would smooth peaks and dips, are left out.", "A reflectance is a flat surface's at normal incidence, and the colour is that of its mirror reflection in daylight. They and ε are means over polarisations. The film is free-standing and has that mean ε, and the sunlight is AM1.5G. The sphere is far smaller than the wavelength, and a value for a range is a mean over photon energy.", "r²SCAN misplaces the f levels of La, so the transitions from or to them are unreliable.", "The lowest plasmon is taken as the first energy at which ε₁ rises through zero with an ε₂ under 2, or under 5 if that zero is sharp. The strongest peak of energy loss can lie far higher. Over 8 eV ε₁ often grazes zero, so the plasmon can be many eV wide, and another zero could have counted. Its energy hasn't been tested against measurement."], "structure": {"cell": {"a": 5.749, "c": 9.435}, "sites": [["La", "4f", "1/3", "2/3", 0.0694], ["Al", "2a", 0, 0, 0], ["Al", "6h", 0.8295, 0.659, 0.25]], "relaxed_in": "r²SCAN", "starting_structure": "a calculated one from the Alexandria database"}, "values": {"unscreened_plasma_energy_of_free_electrons_eV": 3.57, "least_unscreened_plasma_energy_over_polarisations_eV": 3.43, "polarisation_of_plasmon_and_onset": "along c", "lowest_plasmon_eV": 13.03, "interband_onset_eV": null, "reflectance_percent": {"450 nm": 62, "550 nm": 63, "633 nm": 63, "650 nm": 63}, "permittivity_at_633_nm": {"ε1": -4.3, "ε2": 31}, "interband_ε2": {"0.5 eV": 68, "0.75 eV": 49, "1 eV": 39, "1.25 eV": 36, "1.5 eV": 34, "2 eV": 30, "3 eV": 16, "5 eV": 8.5}, "plasmonic_quality_−ε1/ε2_at_633_nm": 0.14, "colour_CIELAB": {"L*": 84, "a*": -1, "b*": 0, "C*": 1}, "sunlight_absorbed_by_an_opaque_piece_percent": 36, "daylight_through_a_10_nm_film_percent": 15, "width_of_hyperbolic_range_eV": 0.0, "absorption_of_a_small_sphere_in_water_um2_per_um3": {"400 to 700 nm": 12, "700 to 1350 nm": 4.0}, "mean_interband_ε2_from_800_to_2500_nm": 43}, "ground_state": {"method": "r²SCAN", "program": "dft", "energy_above_hull_meV_per_atom": 21, "magnetic_order": "none"}, "notes_on_the_results": {"notes": ["The free electrons' plasma energy is 3.57 eV (3.4 across c and 3.8 along c). The plasmon is given for light polarised along c, where the crystal conducts best. That polarisation's ε₁ first rises through zero at 1.30 eV, but with an ε₂ of 35 that is too damped to count as a plasmon. The lowest zero that is sharp, or has little loss, is the plasmon at 13.03 eV.", "For light polarised along c, the ε₂ of the transitions between bands is already over 1 at 0.3 eV, the lowest energy that is looked at, so no onset is given. A clear window, in which it stays under 1 just above the plasmon, is looked for only where the plasmon lies under 5 eV.", "At 633 nm, depending on the polarisation, it reflects 62% across c and 66% along c, a contrast of 4 points.", "The absorption of a small sphere of it in water has no strong, clear peak between 0.5 and 5 eV, but rises to 62 μm² per μm³ by 5 eV. The sphere's plasmon needs ε₁ near −3.5 and a small ε₂.", "From 1.44 eV to 1.83 eV, ε₁ is negative for one polarisation and positive for another, and that is the widest of several such stretches. But to count as hyperbolic it has to be larger in size than ε₂ in both, and no such range is 0.05 eV wide. Within that stretch it comes nearest at 1.69 eV, where ε is 2.3 + 33i across c and −2.8 + 36i along c.", "The remaining notes are on the crystal's structure and ground state.", "The crystal lies 21 meV per atom above another structure of this formula, one from the Materials Project in space group Fd-3m."]}, "run_times": {"this_property": ["r²SCAN single point with independent-particle optics (12 atoms, 320 k-points, 160 bands, k·p interpolation between the k-points): 59 s on 4 vCPUs (AMD EPYC)."]}}